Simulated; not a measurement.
{"formula": "MgGa2O4", "space_group": "Imma", "property": "point defect", "of": {"defect": "interstitial H"}, "method": {"name": "DD-RSH-CAM supercell at one k-point, with the atoms held where r²SCAN left them after a search in PBEsol, and corrected for its size", "program": "VASP 6.6.1, with our DFT code for the band gap and the permittivities, and pydefect 0.10.1 for the correction", "known_error": "Hydrogen's levels were 0.13 eV from measured ones on average in eight semiconductors, though in wide gaps it came out deep where a shallow state is also seen."}, "notes": ["Charges from +1 to −1 were calculated, in a supercell of 84 atoms whose images lie 10.1 Å apart. There, at one mean-value k-point, away from Γ, VASP relaxed twelve defect structures with PBEsol, and then, with r²SCAN, the best at each charge that the defect held. A relaxation stops, often at its first step in the second functional, once it is predicted to gain under 4 meV more in the first or 8 meV in the second, and that gain is counted. One that runs out of steps may have up to 50 meV left. The size correction (after Kumagai and Oba) uses a static permittivity of 9.1 to 10.5 by axis.", "Only its likeliest places were calculated, so a lower one may have been missed. Only the nearest neighbours are listed, so longer bonds may be left out.", "In our tests on nine oxides of Zn, Cd or main-group metals, DD-RSH-CAM's gap was always wider than the measured one, by 0.7 eV on average. So this gap may be too wide, and levels may lie nearer one edge or both than is given.", "The remaining notes are on the crystal's structure and ground state.", "The gap in r²SCAN is typically 20 to 30% too narrow, by our tests."], "caution": "The crystal's structure or ground state is in some doubt; see the notes after the results.", "values": {"host_band_gap_eV": 6.13, "stable_charges": [1, -1], "transition_levels": [{"charges": "+1/-1", "above_valence_band_eV": 5.42, "below_conduction_band_eV": 0.72}]}, "structure": {"cell": {"a": 5.814, "b": 5.898, "c": 8.241}, "sites": [["Mg", "4c", 0.25, 0.25, 0.25], ["Ga", "4a", 0, 0, 0], ["Ga", "4e", 0, 0.25, 0.6347], ["O", "8h", 0, 0.009, 0.2375], ["O", "8i", 0.2359, 0.25, 0.0003]], "relaxed_in": "r²SCAN", "starting_structure": "a calculated one from the Materials Project"}, "ground_state": {"method": "r²SCAN", "program": "our DFT code", "energy_above_hull_meV_per_atom": 6, "magnetic_order": "none"}, "notes_on_the_results": {"notes": ["VASP then ran DD-RSH-CAM on three of the defect's structures and on the perfect cell, with the atoms held. Those are the states that were stable in r²SCAN or might become so, and the hybrid hasn't tested any other charge. The valence-band top is the perfect cell's highest level, moved by r²SCAN's step from its k-point to the true top, and the gap of 6.1 eV is DD-RSH-CAM's by our DFT code. DD-RSH-CAM's share of exact exchange falls from 100% at short range to 28% at long range, which is the inverse of the crystal's electronic permittivity, and is half way between at 0.3 Å.", "As the Fermi level rises through the gap, the defect's charge goes from +1 to −1. (+1/−1) lies 5.42 eV above the valence-band top and 0.72 eV below the conduction-band bottom. It takes more than one electron at once (negative U), and there the charge 0 lies 0.68 eV higher by a hydrogen-like estimate.", "Counting from the valence-band top, the study from r²SCAN's energies, in HSE06's gap of 4.5 eV, has (+1/−1) at 4.15 eV. That puts (+1/−1) 0.40 eV below HSE06's conduction-band bottom.", "At a charge of +1, it has 1 O at 1.05 Å. At a charge of −1, it has 2 Ga at 1.66 Å.", "The remaining notes are on the crystal's structure and ground state.", "The crystal lies 6 meV per atom above another structure of this formula, one from OQMD in space group P4_122."]}, "run_times": {"this_property": ["Our DFT code, r²SCAN DFPT permittivity and Born charges with their ground state (14 atoms, 4×4×4 k-mesh, further k-points of its own for the field's response): 14 s on 16 vCPUs (AMD EPYC).", "Our DFT code, RPA@r²SCAN dielectric matrix at one q-point with its ground state (14 atoms, 4 k-points, 1,268 empty bands, 150 eV screening cutoff): 9 s on 16 vCPUs (AMD EPYC).", "Our DFT code, DD-RSH-CAM single point (14 atoms, 48 k-points): 24 s on 16 vCPUs (AMD EPYC).", "Our DFT code, DD-RSH-CAM's screened stand-in single point with band energies (14 atoms, 48 k-points, bands at 1 k-point): 27 s on 16 vCPUs (AMD EPYC).", "Our DFT code, r²SCAN single point (14 atoms, 4×4×4 k-mesh): 5 s on 4 vCPUs (Intel Xeon 6975P-C).", "Our DFT code, HSE06 single point with band energies (14 atoms, 48 k-points, bands at 1 k-point): 23 s on 16 vCPUs (AMD EPYC).", "Our DFT code, r²SCAN single point with band energies (14 atoms, 5×5×5 k-mesh, bands at 4 k-points): 8 s on 4 vCPUs (AMD EPYC).", "Our DFT code, r²SCAN DFPT Γ-point phonons, permittivity and Born charges with their ground state (14 atoms, 4×4×4 k-mesh, further k-points of its own for the field's response): 25 s on 16 vCPUs (AMD EPYC).", "pydefect, finite-size charge corrections, 17 runs: 2 to 4 s each on 4 vCPUs (AMD EPYC), summing to 44 s.", "Its runs, timed or not, include those on the perfect crystal, and the semilocal search for the defect's structures."]}}